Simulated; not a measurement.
{"film": "amorphous InGaZnO₄ (cooled at 270 K/ps)", "defect": "one added H", "series": "Added H atoms in amorphous InGaZnO₄ (cooled at 270 K/ps), from site to site", "method": "Plane-wave PAW DFT in our DFT code, at the one k-point (¼, ¼, ¼) and at the film's own fixed lattice. r²SCAN found the structures, with the middle of a smooth cutoff at 330 eV in the searches and then at 540 eV. HSE06, DD-PBE0 and HISS are single points at those structures, at 510 eV. DD-PBE0 has 1/ε∞ = 0.279 of exact exchange, by the film's calculated ε∞, and HISS is a double range-separated hybrid. An even number of electrons was relaxed without spin, and then tested for a lower magnetic state in r²SCAN, but in the hybrids only at saddles with a narrow gap. \"HSE06, relaxed\" is no single point, but has each structure converged again in HSE06. At each charge DFT relaxed starting structures about the site, and for a full shell that stayed there a learned potential proposed more. The lowest form at the site was taken, which needn't be the lowest in the cell. Where hops were searched, it then settled, step by step, into any lower minimum that it reaches with its electrons kept, either over less than 0.2 eV or, if that minimum is no hop away, by a way no higher than its lowest hop. Values are for the settled form unless they say otherwise. H was searched throughout one sphere, of radius 3.5 Å about an O, so its forms lie at different places. At +1 it's a hydroxyl. At −1 it was searched as H⁻ on metal, and separately as a hydroxyl beside two electrons that metals trap within 4.2 Å of the H, and a level takes the lower of those in each method unless it says otherwise. That second search mostly began by drawing two metals together as the O between them made way. It had no learned potential, hops or settling, so how fast its form arises is unknown, and charge 0 wasn't started from it. A hop moves an O or H by over 1.5 Å to another site, or changes what an H is bonded to. It keeps any trapped electrons at every minimum and saddle on its way, and in r²SCAN has a barrier back of at least 0.15 eV. Its barrier is r²SCAN's highest saddle over the start, with no zero-point energy or correction for images. Where it has several, those within 0.1 eV of that one were tested too, and some lower ones, as where its prefactor is large. Its rate adds the waiting time over any of them that lengthens the wait by a quarter or more in some method. An untested one may still be the slowest. A rate is along that one way, and counts no time in any minimum but the start. A hop's end may fall further. A single hop may be undone, so these aren't the activation energies of diffusion. Climbing-image nudged elastic bands (NEBs) ran towards the likeliest neighbouring minima. A saddle was sought at each hump, and any that converged was relaxed down both sides, until saddles, or NEBs with no hump, joined the two ends, or a few rounds had run. The lowest hops found are given, with each sort of end in turn. Rates are from harmonic transition-state theory with quantum modes and no thermal expansion, times Skodje and Truhlar's tunnelling factor for a parabolic barrier. A prefactor is one saddle's rate divided by exp(−barrier/kT), so it includes the zero-point energy, which the barrier leaves out. Every method's rate has r²SCAN's prefactor, in which any other mode within 15 cm⁻¹ of zero counts as 15. The modes are the whole cell's, at the lower cutoff. Structures and charges are r²SCAN's. In, Ga and Zn count as bonded to O within 2.65, 2.35 and 2.5 Å, and to H within 2.45, 2.2 and 2.25. A bond to O is broken or made if it passes that by 0.15 Å on both sides. Coordinates are in Å from the O, the vacant site, the H or the middle of two H.", "film's_making": "The film is modelled by 8 cubic, periodic and stoichiometric cells of 168 atoms, with no surface and no hydrogen of their own. A learned potential cooled each from a melt, at 270 K/ps from 1,900 to 700 K, at no pressure. r²SCAN relaxed the cells to zero pressure, though a cube keeps a shear stress of about 1 GPa, and aged them: it put a vacancy (neutral, and +2) or a proton at each O, or a hydride beside each metal atom, relaxed, undid that and relaxed again, and kept any form that was over 0.04 eV lower with no O–O or metal–metal bond. A wider search can still find lower ones. A sputtered or ALD film isn't made so, and its structure may differ.", "known_errors": "At 34 sites r²SCAN's search was repeated with twice the effort and another seed. Of their 50 lowest barriers, 37 stayed within 0.05 eV. The rest moved by a median of 24%, and three several-fold, mostly as the defect began in another form. At the full cutoff and with opposite finite differences, 12 hops' r²SCAN prefactors moved by 0.08 of a decade (root mean square; 20%), but the harmonic approximation itself wasn't tested. Converged again in cells eight times as large, in r²SCAN at the lower cutoff, 61 barriers moved by 0.10 eV (root mean square; 12% of their mean), and most where the defect rearranges the film widely. Nine more had saddles whose filled level lay over r²SCAN's conduction edge or within 0.3 eV of it, and at least four of those ionised. Even with their electrons kept at the defect, the nine fell by 25% on average (17% in HSE06 at those structures), and two by over 75%. At the same structures, 31 r²SCAN barriers differed in VASP by 0.05 eV (root mean square; 6%). Against the RPA at the same structures, 36 barriers of defects with H were on average 12% lower in r²SCAN, and 7 to 8% in HSE06 and DD-PBE0, while HISS's scattered by 12%. For 24 of bare vacancies, the root mean square difference was 5% in HSE06 and DD-PBE0, 10% in r²SCAN and 14% in HISS. ", "lab_check": "We found no measurement of single hops in a film, or of H⁻'s, so only H⁺'s long-range diffusion was tested. For H⁺ in crystalline In₂O₃, HSE06's diffusivity at 450 °C was 6 times the measured one, within our bar of 30 times, but its activation energy was 44% (0.21 eV) too high, which misses our bar of 25%. In amorphous InGaZnO₄, HSE06's diffusivity (a geometric mean of eight cells) was off from four measured ones by a factor of 12 (from the logarithms' root mean square), within the bar of 30, being about 12 times too low at 100 °C and 19 times too high at 400. Its activation energy was 54% (0.44 eV) over the slope through those four, which misses the bar of 25%, and the other methods' were 46 to 68% over. The search was widened after the first comparison, in which HSE06 had a factor of 14 and 61%. The four are from one study, by way of a later paper's figure, of films rich in H whose ratio we took to be 1:1:1, and don't lie on one line: deuterium's slope up to 200 °C is 0.89 eV, and H's from 300 °C is 1.29. In crystalline ZnO, where we set no bar as measured slopes disagree, HSE06's diffusivity at 300 °C was about 85 times two measured ones, which traps may lower. Models of films' anneals and transistors' drift that were built on like calculations have missed their tests against measurements.", "cell": {"atoms": "In24 Ga24 Zn24 O96", "side_Å": 12.91, "film's_density_g/cm³": 5.75}, "site": "cell 6, site 80, an O that was chosen at random, apart from its cell's others", "charges": [{"charge": "+1", "start": {"hydrogen_is": "a hydroxyl", "hydrogen": [{"nearest_O_Å": 0.966, "next_O_Å": 2.62, "between_those_O_Å": 3.02, "nearest_O's_metals": "Zn at 2.05 Å (4 O), In at 2.22 Å (5 O), In at 2.25 Å (6 O)", "Bader_charge_e": 0.59}]}, "search": "18 relaxations at neighbouring places, 19 NEBs and 22 saddles", "hops": [{"hop": "the proton moves to another O", "saddles_on_the_way": 1, "H_moves_Å": [1.75], "film's_change": {"furthest_move": "Ga by 0.32 Å"}, "saddle": {"its_unstable_mode_moves_most": "H", "hydrogen": [{"nearest_O_Å": 1.169, "next_O_Å": 1.36, "between_those_O_Å": 2.52, "nearest_O's_metals": "Ga at 1.88 Å (4 O), Ga at 1.97 Å (5 O)", "Bader_charge_e": 0.61}], "atoms_within_3.5_Å_of_the_moving_H_xyz": "H 0.00 0.00 0.00; O 0.29 -0.24 1.10; O -0.47 0.50 -1.17; Zn -1.91 -0.83 -0.81; Ga 0.31 1.56 1.63; O 0.96 2.55 0.26; In -0.60 2.63 -1.21; Ga -0.11 -1.40 2.65; O -1.10 -2.55 -1.17; O -3.03 -0.58 0.67; O -1.42 2.11 1.94; In -0.01 -3.38 0.35", "imaginary_wavenumber_cm⁻¹": 947}, "end": {"hydrogen_is": "a hydroxyl", "hydrogen": [{"nearest_O_Å": 0.983, "next_O_Å": 2.06, "between_those_O_Å": 2.96, "nearest_O's_metals": "Ga at 1.90 Å (4 O), Ga at 2.02 Å (5 O)", "Bader_charge_e": 0.61}]}, "end_over_the_start_eV": {"r²SCAN": 0.64, "HSE06": 0.67, "DD-PBE0": 0.68, "HISS": 0.72, "HSE06, relaxed": 0.66}, "barrier_eV": {"r²SCAN": 0.81, "HSE06": 0.87, "DD-PBE0": 0.9, "HISS": 0.99, "HSE06, relaxed": 0.87}, "barrier's_range_across_methods": {"eV": 0.18, "percent_of_their_mean": 20}, "zero-point_change_eV": -0.14, "rates": {"100 °C": {"prefactor_THz": 340.0, "log10_of_the_rate_per_second": {"r²SCAN": 3.5, "HSE06": 2.8, "DD-PBE0": 2.4, "HISS": 1.2, "HSE06, relaxed": 2.8}, "range_in_decades": 2.4, "H's_rate_over_D's": 3.6}, "250 °C": {"prefactor_THz": 100.0, "log10_of_the_rate_per_second": {"r²SCAN": 6.2, "HSE06": 5.6, "DD-PBE0": 5.4, "HISS": 4.5, "HSE06, relaxed": 5.7}, "range_in_decades": 1.7, "H's_rate_over_D's": 2.7}, "400 °C": {"prefactor_THz": 52.0, "log10_of_the_rate_per_second": {"r²SCAN": 7.6, "HSE06": 7.2, "DD-PBE0": 7.0, "HISS": 6.3, "HSE06, relaxed": 7.2}, "range_in_decades": 1.3, "H's_rate_over_D's": 2.2}}}, {"hop": "the proton moves to another O", "saddles_on_the_way": 1, "H_moves_Å": [1.92], "film's_change": {"furthest_move": "Zn by 0.30 Å"}, "saddle": {"its_unstable_mode_moves_most": "H", "hydrogen": [{"nearest_O_Å": 1.194, "next_O_Å": 1.37, "between_those_O_Å": 2.56, "nearest_O's_metals": "Ga at 1.97 Å (4 O), In at 2.12 Å (5 O), Zn at 2.25 Å (5 O)", "Bader_charge_e": 0.62}], "atoms_within_3.5_Å_of_the_moving_H_xyz": "H 0.00 0.00 0.00; O 0.94 -0.70 -0.26; O -0.99 0.93 0.16; In 2.55 0.33 0.66; Zn 0.64 -0.69 -2.49; Zn -2.44 -0.09 1.10; In -2.00 0.91 -1.77; O -1.94 -1.93 0.72; O -1.30 -1.01 -2.32; Ga 1.42 -2.60 -0.14; O 1.93 2.27 -0.24; O -0.65 0.10 3.09; O -0.41 2.15 -2.52; O -0.05 -3.24 -1.08; In -1.39 3.15 0.52", "imaginary_wavenumber_cm⁻¹": 1164}, "end": {"hydrogen_is": "a hydroxyl", "hydrogen": [{"nearest_O_Å": 0.986, "next_O_Å": 2.13, "between_those_O_Å": 3.04, "nearest_O's_metals": "Ga at 1.96 Å (4 O), In at 2.15 Å (5 O), Zn at 2.27 Å (5 O)", "Bader_charge_e": 0.63}]}, "end_over_the_start_eV": {"r²SCAN": 0.5, "HSE06": 0.54, "DD-PBE0": 0.57, "HISS": 0.66, "HSE06, relaxed": 0.54}, "barrier_eV": {"r²SCAN": 0.95, "HSE06": 1.06, "DD-PBE0": 1.11, "HISS": 1.29, "HSE06, relaxed": 1.07}, "barrier's_range_across_methods": {"eV": 0.34, "percent_of_their_mean": 31}, "zero-point_change_eV": -0.17, "rates": {"100 °C": {"prefactor_THz": 3300.0, "log10_of_the_rate_per_second": {"r²SCAN": 2.7, "HSE06": 1.1, "DD-PBE0": 0.5, "HISS": -1.9, "HSE06, relaxed": 1.1}, "range_in_decades": 4.5, "H's_rate_over_D's": 6.6}, "250 °C": {"prefactor_THz": 520.0, "log10_of_the_rate_per_second": {"r²SCAN": 5.6, "HSE06": 4.5, "DD-PBE0": 4.0, "HISS": 2.3, "HSE06, relaxed": 4.4}, "range_in_decades": 3.2, "H's_rate_over_D's": 3.6}, "400 °C": {"prefactor_THz": 220.0, "log10_of_the_rate_per_second": {"r²SCAN": 7.2, "HSE06": 6.4, "DD-PBE0": 6.0, "HISS": 4.7, "HSE06, relaxed": 6.4}, "range_in_decades": 2.5, "H's_rate_over_D's": 2.7}}}, {"hop": "the proton moves to another O", "saddles_on_the_way": 2, "at_the_highest": "H turns on its O", "H_moves_Å": [3.36], "film's_change": {"furthest_move": "Zn by 0.89 Å", "move_over_0.5_Å": "1 Zn", "bonds_broken": "1 Zn–O", "bonds_made": "1 Zn–O"}, "saddle": {"its_unstable_mode_moves_most": "H", "hydrogen": [{"nearest_O_Å": 0.97, "next_O_Å": 2.48, "between_those_O_Å": 3.33, "nearest_O's_metals": "In at 2.15 Å (5 O), In at 2.27 Å (6 O)", "Bader_charge_e": 0.54}], "atoms_within_3.5_Å_of_the_moving_H_xyz": "H 0.00 0.00 0.00; O 0.84 0.02 -0.49; Zn -0.68 -2.01 0.04; In 0.96 2.17 -0.52; O -1.47 -1.27 1.53; O -1.43 -1.22 -1.62; In 0.31 -0.36 -2.66; O -0.44 1.63 -2.19; Ga 1.78 0.59 2.25; O 0.08 1.33 2.62; O 1.84 -1.21 2.09; Zn -2.31 0.53 -2.01; O -2.87 1.26 -0.34; O 2.43 1.75 0.99; O 0.52 -3.33 -0.39", "imaginary_wavenumber_cm⁻¹": 116}, "end": {"hydrogen_is": "a hydroxyl", "hydrogen": [{"nearest_O_Å": 0.977, "next_O_Å": 1.97, "between_those_O_Å": 2.92, "nearest_O's_metals": "Zn at 2.04 Å (4 O), In at 2.19 Å (6 O), In at 2.31 Å (6 O)", "Bader_charge_e": 0.58}]}, "end_over_the_start_eV": {"r²SCAN": 0.37, "HSE06": 0.38, "DD-PBE0": 0.38, "HISS": 0.41, "HSE06, relaxed": 0.37}, "barrier_eV": {"r²SCAN": 1.03, "HSE06": 1.07, "DD-PBE0": 1.09, "HISS": 1.15, "HSE06, relaxed": 1.07}, "barrier's_range_across_methods": {"eV": 0.12, "percent_of_their_mean": 11}, "zero-point_change_eV": -0.03, "other_saddles_that_slow_it": [{"over_r²SCAN's_highest_eV": {"r²SCAN": -0.09, "HSE06": -0.14, "DD-PBE0": -0.14, "HISS": -0.18}, "imaginary_wavenumber_cm⁻¹": 886, "zero-point_change_eV": -0.09, "prefactor_THz": {"100 °C": 99.0, "250 °C": 39.0, "400 °C": 23.0}}], "rates": {"100 °C": {"prefactor_THz": 35.0, "log10_of_the_rate_per_second": {"r²SCAN": -0.4, "HSE06": -1.0, "DD-PBE0": -1.1, "HISS": -2.0, "HSE06, relaxed": -0.9}, "range_in_decades": 1.6, "H's_rate_over_D's": 1.1}, "250 °C": {"prefactor_THz": 34.0, "log10_of_the_rate_per_second": {"r²SCAN": 3.6, "HSE06": 3.2, "DD-PBE0": 3.0, "HISS": 2.4, "HSE06, relaxed": 3.2}, "range_in_decades": 1.1, "H's_rate_over_D's": 1.2}, "400 °C": {"prefactor_THz": 33.0, "log10_of_the_rate_per_second": {"r²SCAN": 5.7, "HSE06": 5.4, "DD-PBE0": 5.3, "HISS": 4.9, "HSE06, relaxed": 5.5}, "range_in_decades": 0.8, "H's_rate_over_D's": 1.3}}, "notes": ["Its rates, and H's over D's (in r²SCAN), count the other saddle given too, while the barrier and the prefactor beside them are those of r²SCAN's highest alone. A height over it is from single points at both saddles, as the search left them, with spin tested only at a narrow gap. Relaxed HSE06 takes HSE06's."]}]}, {"charge": "−1", "start": {"hydrogen_is": "H on metal", "hydrogen": [{"nearest_O_Å": 2.499, "its_metals": "In at 1.76 Å (5 O)", "Bader_charge_e": -0.37}]}, "search": "22 relaxations at neighbouring places, 12 NEBs and 20 saddles", "ionising": "It can give electrons to the conduction band, as it becomes a hydroxyl. In r²SCAN the lowest such way found has its top 0.54 eV over the start. That is only an upper bound, and has no rate, since the band lies well over its true edge at this k-point. That way is lower than any hop that was found at this charge, so in r²SCAN it would probably ionise first.", "hops": [{"hop": "H moves among the metals", "saddles_on_the_way": 1, "H_moves_Å": [2.57], "film's_change": {"furthest_move": "O by 1.72 Å", "move_over_0.5_Å": "2 O", "bonds_broken": "2 In–O", "bonds_made": "1 Ga–O"}, "saddle": {"its_unstable_mode_moves_most": "H", "hydrogen": [{"nearest_O_Å": 2.608, "its_metals": "In at 1.93 Å (5 O)", "Bader_charge_e": -0.45}], "atoms_within_3.5_Å_of_the_moving_H_xyz": "H 0.00 0.00 0.00; In -1.69 0.40 -0.83; In 2.29 -0.20 0.89; Zn 0.67 -1.25 -2.02; O -1.86 1.04 1.51; O 1.82 1.89 0.09; O 1.95 -1.72 -0.52; O -1.34 -1.44 -1.83; O -0.55 1.76 -2.15; Ga 0.69 2.69 -1.18; O 1.93 0.19 -2.55; O -2.04 -2.34 1.07; Zn -2.84 -0.64 1.59", "imaginary_wavenumber_cm⁻¹": 101}, "end": {"hydrogen_is": "H on metal", "hydrogen": [{"nearest_O_Å": 2.582, "its_metals": "In at 1.83 Å (5 O), In at 2.39 Å (5 O)", "Bader_charge_e": -0.46}]}, "end_over_the_start_eV": {"r²SCAN": 0.62, "HSE06": 0.62, "DD-PBE0": 0.63, "HISS": 0.69, "HSE06, relaxed": 0.61}, "barrier_eV": {"r²SCAN": 1.16, "HSE06": 1.27, "DD-PBE0": 1.32, "HISS": 1.52, "HSE06, relaxed": 1.27}, "barrier's_range_across_methods": {"eV": 0.36, "percent_of_their_mean": 28}, "zero-point_change_eV": -0.09, "rates": {"100 °C": {"prefactor_THz": 280.0, "log10_of_the_rate_per_second": {"r²SCAN": -1.2, "HSE06": -2.8, "DD-PBE0": -3.3, "HISS": -6.1, "HSE06, relaxed": -2.7}, "range_in_decades": 4.9, "H's_rate_over_D's": 1.3}, "250 °C": {"prefactor_THz": 170.0, "log10_of_the_rate_per_second": {"r²SCAN": 3.0, "HSE06": 2.0, "DD-PBE0": 1.5, "HISS": -0.4, "HSE06, relaxed": 2.0}, "range_in_decades": 3.5, "H's_rate_over_D's": 1.2}, "400 °C": {"prefactor_THz": 140.0, "log10_of_the_rate_per_second": {"r²SCAN": 5.4, "HSE06": 4.6, "DD-PBE0": 4.3, "HISS": 2.7, "HSE06, relaxed": 4.6}, "range_in_decades": 2.7, "H's_rate_over_D's": 1.1}}}], "notes": ["1 of the lowest hops didn't hold at the full cutoff."]}], "note_on_the_runs": "A run of rough relaxations has up to four, with the time of all and the steps of the longest.", "run_times": ["rough r²SCAN relaxations of a search, in our DFT code, 11 runs (169 atoms): 113 to 542 s each on 8 vCPUs (AMD EPYC, Intel Xeon).", "rough r²SCAN bands, with their saddles and descents, in our DFT code, 31 runs (169 atoms): 138 to 2,443 s each on 8 vCPUs (AMD EPYC).", "r²SCAN saddle search and single point, in our DFT code, 5 runs (169 atoms): 223 to 323 s each on 8 vCPUs (AMD EPYC).", "single points in HSE06, DD-PBE0, HISS, with the search for lower states, in our DFT code, 9 runs (169 atoms): 40 to 49 s each on one H200.", "HSE06 saddle search and single point, in our DFT code, 4 runs (169 atoms): 29 to 42 s each on one H200.", "r²SCAN relaxation and single point, in our DFT code, 5 runs (169 atoms): 203 to 226 s each on 8 vCPUs (AMD EPYC).", "HSE06 relaxation and single point, in our DFT code, 4 runs (169 atoms): 22 to 44 s each on one H200.", "the whole cell's rough r²SCAN force constants, by finite differences, in our DFT code, 7 runs (169 atoms): 184 to 433 s each on one H200.", "HSE06 relaxation and single point, in our DFT code (169 atoms): 24 s on one H100.", "the whole cell's rough r²SCAN force constants, by finite differences, in our DFT code (169 atoms): 179 s on one H100.", "single points in r²SCAN, HSE06, DD-PBE0, HISS, with the search for lower states, in our DFT code, 2 runs (169 atoms): 42 to 53 s each on one H100."]}